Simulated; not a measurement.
{"formula": "KFeCr2O8", "space_group": "C2/m", "property": "phonon spectrum", "method": {"name": "harmonic phonons by finite displacements in r²SCAN+U", "program": "Our DFT code for the forces and phonopy 4.13 for the interpolation, with our own scripts for the force constants and sums", "known_error": "In our tests of r²SCAN, 11 of 136 crystals with a measured structure had an imaginary mode, and in 7 crystals whose lowest mode was at 20i to 73i cm⁻¹, VASP's lay within 9 cm⁻¹ of it."}, "notes": ["The LO–TO splitting is from Born charges and ε∞ found by perturbation theory in our DFT code with PBEsol+U, on the crystal as relaxed in PBEsol+U, with a U of 2.8 eV on Cr and 3.5 eV on Fe, so the longitudinal modes and the highest frequency are less sure than the rest.", "The zone's boundary is listed only where a wave doubles the cell.", "A negative frequency is an imaginary one.", "Wavevectors q are in the reciprocal axes of the conventional cell.", "The remaining notes are on the crystal's structure and ground state.", "In our tests on oxides, the gap in r²SCAN with a U missed measured ones by 0.5 eV on average, and was about as often too wide as too narrow.", "r²SCAN+U can choose the wrong magnetic order, or give one to a crystal that really has none."], "caution": "Some of these results are doubtful; see the notes after them.", "structure": {"cell": {"a": 8.64, "b": 5.496, "c": 7.682, "beta": 94.9}, "sites": [["K", "2a", 0, 0, 0], ["Fe", "2c", 0, 0, 0.5], ["Cr", "4i", 0.3743, 0, 0.7074], ["O", "4i", 0.2284, 0, 0.5568], ["O", "4i", 0.3152, 0, 0.8986], ["O", "8j", 0.0191, 0.2513, 0.3156]], "relaxed_in": "r²SCAN+U (U = 2.5 eV on Fe and 1 eV on Cr)", "starting_structure": "a calculated one from the Materials Project"}, "values": {"has_imaginary_modes": null, "highest_frequency_cm-1": 1038, "optical_frequencies_at_gamma_cm-1": [71, 75, 89, 111, 122, 129, 131, 141, 171, 188, 193, 226, 246, 274, 329, 355, 355, 370, 381, 393, 395, 408, 432, 435, 447, 812, 826, 855, 857, 928, 946, 988, 1034], "frequencies_at_zone_boundary_cm-1": {"q = (1, 0, 1/2)": [-13, 60, 79, 82, 87, 118, 121, 136, 145, 147, 168, 181, 185, 221, 222, 240, 241, 314, 335, 350, 360, 369, 399, 402, 406, 437, 441, 468, 827, 837, 886, 911, 926, 988, 996, 1023], "q = (0, 0, 1/2)": [31, 38, 42, 58, 64, 99, 108, 125, 136, 138, 144, 170, 187, 189, 227, 249, 272, 342, 356, 363, 370, 381, 393, 394, 407, 432, 436, 458, 811, 827, 855, 857, 945, 946, 1036, 1038], "q = (1/2, 1/2, 0)": [34, 63, 78, 88, 91, 103, 112, 142, 156, 166, 182, 191, 202, 221, 228, 236, 256, 311, 330, 347, 360, 371, 388, 413, 415, 421, 448, 459, 837, 849, 863, 907, 932, 997, 1002, 1007], "q = (1, 0, 0)": [44, 60, 79, 84, 89, 90, 101, 138, 152, 155, 171, 178, 187, 221, 227, 241, 243, 314, 335, 355, 361, 364, 393, 402, 406, 436, 439, 470, 827, 836, 890, 909, 923, 988, 1011, 1014], "q = (1/2, 1/2, 1/2)": [50, 66, 74, 89, 99, 115, 119, 135, 152, 156, 176, 185, 209, 221, 228, 238, 255, 311, 330, 347, 363, 371, 389, 400, 416, 424, 448, 457, 835, 850, 868, 909, 924, 988, 1006, 1011]}, "dispersion_cm-1": {"(ζ, 0, 0)": {"ζ = 0": [0, 0, 0, 74, 75, 89, 111, 123, 129, 131, 141, 171, 188, 193, 246, 274, 277, 340, 355, 356, 370, 381, 395, 405, 408, 432, 435, 460, 812, 826, 855, 905, 946, 974, 1007, 1034], "ζ = 1/2*": [33, 43, 48, 77, 80, 87, 108, 134, 135, 141, 153, 176, 193, 198, 229, 248, 294, 308, 345, 354, 373, 378, 385, 404, 409, 433, 438, 470, 818, 833, 874, 909, 932, 982, 1008, 1025], "ζ = 1": [44, 60, 79, 84, 89, 90, 101, 138, 152, 155, 171, 178, 187, 221, 227, 241, 243, 314, 335, 355, 361, 364, 393, 402, 406, 436, 439, 470, 827, 836, 890, 909, 923, 988, 1011, 1014]}, "(0, ζ, 0)": {"ζ = 0": [0, 0, 0, 71, 77, 89, 111, 122, 129, 131, 141, 171, 193, 205, 226, 274, 301, 329, 355, 366, 370, 381, 393, 395, 408, 432, 447, 453, 812, 855, 857, 928, 946, 956, 987, 1034], "ζ = 1/2*": [26, 77, 79, 84, 98, 118, 134, 134, 141, 151, 181, 187, 198, 209, 234, 253, 282, 289, 333, 350, 362, 369, 381, 403, 420, 429, 437, 462, 840, 859, 862, 915, 920, 992, 996, 1012], "ζ = 1": [44, 60, 79, 84, 89, 90, 101, 138, 152, 155, 171, 178, 187, 221, 227, 241, 243, 314, 335, 355, 361, 364, 393, 402, 406, 436, 439, 470, 827, 836, 890, 909, 923, 988, 1011, 1014]}, "(0, 0, ζ)": {"ζ = 0": [0, 0, 0, 71, 75, 89, 111, 129, 131, 132, 141, 184, 188, 193, 226, 246, 274, 339, 355, 361, 370, 381, 394, 395, 408, 432, 435, 456, 812, 826, 855, 857, 945, 946, 1034, 1034], "ζ = 1/4*": [20, 26, 40, 56, 68, 99, 110, 125, 133, 136, 142, 178, 187, 191, 226, 247, 273, 340, 355, 362, 370, 381, 394, 394, 407, 432, 436, 457, 811, 826, 855, 857, 945, 946, 1035, 1036], "ζ = 1/2": [31, 38, 42, 58, 64, 99, 108, 125, 136, 138, 144, 170, 187, 189, 227, 249, 272, 342, 356, 363, 370, 381, 393, 394, 407, 432, 436, 458, 811, 827, 855, 857, 945, 946, 1036, 1038]}}, "density_of_states": {"bin_width_cm-1": 100, "percent_of_modes": [14, 22, 11, 17, 13, 0, 0, 0, 9, 8, 5], "percent_imaginary": 0.1}, "mean_frequency_cm-1": null, "zero_point_energy_meV_per_atom": null, "vibrational_entropy_J_per_K_mol_atoms": null, "isochoric_heat_capacity_J_per_K_mol_atoms": null}, "ground_state": {"method": "r²SCAN+U", "program": "our DFT code", "energy_above_hull_meV_per_atom": 0, "magnetic_order": "antiferromagnetic"}, "notes_on_the_results": {"notes": ["The force constants are from frozen waves at 6 distinct wavevectors, on a superlattice that is at least 10 Å across. One more wave was calculated, where the interpolation was imaginary. One further wave was calculated apart, and the interpolation doesn't use it.", "It isn't settled whether any mode is imaginary. The lowest calculated mode is 13i cm⁻¹ at q = (1, 0, 1/2). That mode's stiffness is within the calculation's noise of zero. It has 49% of its kinetic energy on O and 45% on K. K moves furthest.", "The optical frequencies at Γ are without the shift of the longitudinal modes, which takes none above the highest.", "The sums over the modes don't count as values, since they need every mode to be real, which is in doubt. With every imaginary mode taken as a real one of the same size, the sums over the zone give a mean frequency of 393 cm⁻¹, a zero-point energy of 73.0 meV per atom, and at 298 K an entropy of 22.1 and a heat capacity of 18.3 J/(K·mol of atoms). The lowest gap in the spectrum runs from 474 to 811 cm⁻¹.", "The forces are those of its calculated antiferromagnetic order at 0 K.", "The dispersion's lines are in the reciprocal axes of the conventional cell, and run from Γ up to the wave that doubles the primitive cell. A point with * is interpolated, which is least sure for the lowest branches, and can make a real mode imaginary. At ζ = 0 the longitudinal modes have their shift for that direction. Here the interpolation may well make the lowest modes too soft."]}, "run_times": {"this_property": ["Our DFT code, r²SCAN+U single point, 125 runs (spin-polarised): from 10 s (24 atoms, 64 k-points) to 3.2 min (144 atoms, 12 k-points) on 16 vCPUs (AMD EPYC), summing to 1.9 h.", "Our DFT code, PBEsol+U single point (24 atoms, 24 k-points, spin-polarised): 18 s on 4 vCPUs (AMD EPYC).", "Our DFT code, PBEsol+U single point (24 atoms, 120 k-points, spin-polarised): 10 s on 16 vCPUs (AMD EPYC).", "Our DFT code, PBEsol+U relaxation (24 atoms, 24 k-points, spin-polarised, 7 steps): 15 s on 16 vCPUs (AMD EPYC).", "Our DFT code, PBEsol+U single point with band energies, 3 runs (24 atoms, 120 k-points, spin-polarised): from 14 s (bands at 10 k-points) to 25 s (bands at 66 k-points) on 16 vCPUs (AMD EPYC), summing to 61 s.", "Our DFT code, PBEsol+U DFPT permittivity and Born charges with their ground state (24 atoms, 48 k-points, further k-points of its own for the field's response, spin-polarised): 45 s on 16 vCPUs (AMD EPYC).", "phonopy, phonon spectrum and thermal properties from given force constants (12 atoms): 8 s on 4 vCPUs (Intel Xeon).", "phonopy, phonon density of states from given force constants (12 atoms): 4 s on 4 vCPUs (Intel Xeon).", "phonopy, phonon dispersion from given force constants (12 atoms): 1 s on 4 vCPUs (Intel Xeon).", "Together these used 31 vCPU-hours."]}}